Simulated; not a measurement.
{"formula": "MoGe2", "space_group": "P6_222", "property": "Bader charges", "method": {"name": "r²SCAN, with Bader's analysis of the density", "program": "our DFT code", "known_error": "In our tests on over 100 crystals, our DFT code's and VASP's mean charges of an element differed by 0.01 e in the median, and by about 0.3 e at most, in perchlorates, where our DFT code's match a calculation with all the electrons."}, "notes": ["A Bader charge is not an oxidation state: in a salt it's usually smaller, and in an alloy it also counts how the atoms share the space.", "Our own script averages the atoms' charges, and gives any maximum of the density on a bond between two like atoms of a non-metal or metalloid to those atoms.", "Electrons between the atoms, as in an electride, count as an atom's unless the density has a maximum there."], "caution": "The crystal's structure or ground state is in some doubt; see the notes after the results.", "values": {"mean_charges_e": {"Mo": 0.39, "Ge": -0.2}, "mean_basin_volumes_Å3": {"Mo": 15.1, "Ge": 15.0}}, "structure": {"cell": {"a": 4.805, "c": 6.767}, "sites": [["Mo", "3c", 0.5, 0, 0], ["Ge", "6i", 0.1665, 0.333, 0]], "relaxed_in": "r²SCAN", "starting_structure": "a calculated one from the Alexandria database"}, "ground_state": {"method": "r²SCAN", "program": "our DFT code", "energy_above_hull_meV_per_atom": 93, "magnetic_order": "none"}, "notes_on_the_results": {"notes": ["The remaining notes are on the crystal's structure and ground state.", "The crystal lies 93 meV per atom above another structure of this formula, a measured one (COD 1528384) in space group Pnma.", "The ground state's bands, in r²SCAN, touch or overlap only slightly, and that functional can close a real gap."]}, "run_times": {"this_property": ["Our DFT code, r²SCAN single point with Bader charges (9 atoms, 800 k-points): 33 s on 4 vCPUs (AMD EPYC)."]}}